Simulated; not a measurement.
{"formula": "La6Bi3TeSe2", "space_group": "C2/m", "property": "plasma frequency and Fermi velocity", "method": {"name": "r²SCAN+rVV10", "program": "The DFT code and BoltzTraP2 26.3.1", "known_error": "In our tests on 28 metals, its plasma frequencies missed the measured ones by 13% in the median and were mostly too high, most of all in the magnets Fe and FeSn, at 1.7 and 2.6 times the measured."}, "notes": ["BoltzTraP2 interpolated the bands from 3172 irreducible k-points. The sums over the Fermi surface are at 300 K, without spin–orbit coupling. The plasma frequency is Drude's, unscreened. All electrons are taken to have one mean free path λ, which isn't calculated. Correlations that make electrons heavier are left out."], "values": {"plasma_frequency_eV": 2.95, "rms_fermi_velocity_1e5_m_per_s": 4.89, "resistivity_times_mean_free_path_1e-16_ohm_m2": 29.0, "lowest_plasma_frequency_eV": 2.78, "highest_plasma_frequency_eV": 3.19, "resistivity_times_mean_free_path_along_best_axis_1e-16_ohm_m2": 25.1, "resistivity_times_mean_free_path_along_worst_axis_1e-16_ohm_m2": 32.0}, "structure": {"cell": {"a": 19.745, "b": 4.554, "c": 9.058, "beta": 102.8}, "sites": [["La", "4i", 0.1691, 0, 0.5964], ["La", "4i", 0.1707, 0, 0.0751], ["La", "4i", 0.4942, 0, 0.2458], ["Bi", "2a", 0, 0, 0], ["Bi", "4i", 0.3363, 0, 0.6672], ["Te", "2c", 0, 0, 0.5], ["Se", "4i", 0.332, 0, 0.1653]], "relaxed_in": "r²SCAN+rVV10", "starting_structure": "a calculated one from the Alexandria database"}, "ground_state": {"method": "r²SCAN+rVV10", "program": "dft", "energy_above_hull_meV_per_atom": 32, "magnetic_order": "none"}, "notes_on_the_results": {"notes": ["The plasma frequency is 3.19 eV at 10° from a, 2.86 along b and 2.78 at 10° from the normal to the ab plane, with a root mean square of 2.95. On their own k-mesh, these sums have 0.46 states per eV and atom at the Fermi level.", "The resistivity times λ is 25.1 × 10⁻¹⁶ Ω m² at 16° from a, 31.0 along b and 32.0 at 16° from the normal to the ab plane, with a harmonic mean of 29.0."]}, "run_times": {"this_property": ["r²SCAN+rVV10 single point with band energies, 10 runs (12 atoms, 135 k-points): from 20 s (bands at 58 k-points) to 2.0 min (bands at 1,586 k-points) on 16 vCPUs (AMD EPYC), summing to 10 min.", "BoltzTraP2, band interpolation and Boltzmann transport, 4 runs (12 atoms, 5 bands): from 6 s (58 irreducible k-points) to 11 s (1,132 irreducible k-points) on 4 vCPUs (Intel Xeon), summing to 30 s.", "BoltzTraP2, band interpolation and Boltzmann transport (12 atoms, 5 bands, 3,172 irreducible k-points): 39 s on 32 vCPUs (AMD EPYC).", "Together these used 3.1 vCPU-hours."]}}